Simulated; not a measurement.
{"formula": "Ti3NbC4", "space_group": "Cmmm", "property": "Bader charges", "method": {"name": "r²SCAN, with Bader's analysis of the density", "program": "our DFT code", "known_error": "In our tests on over 100 crystals, our DFT code's and VASP's mean charges of an element differed by 0.01 e in the median, and by about 0.3 e at most, in perchlorates, where our DFT code's match a calculation with all the electrons."}, "notes": ["A Bader charge is not an oxidation state: in a salt it's usually smaller, and in an alloy it also counts how the atoms share the space.", "Our own script averages the atoms' charges, and gives any maximum of the density on a bond between two like atoms of a non-metal or metalloid to those atoms.", "Electrons between the atoms, as in an electride, count as an atom's unless the density has a maximum there."], "structure": {"cell": {"a": 6.179, "b": 8.729, "c": 3.093}, "sites": [["Ti", "2a", 0, 0, 0], ["Ti", "4f", 0.25, 0.25, 0.5], ["Nb", "2b", 0.5, 0, 0], ["C", "4h", 0.2463, 0, 0.5], ["C", "4i", 0, 0.2484, 0]], "relaxed_in": "r²SCAN", "starting_structure": "a calculated one from the Alexandria database"}, "values": {"mean_charges_e": {"Ti": 1.79, "Nb": 1.92, "C": -1.82}, "mean_basin_volumes_Å3": {"Ti": 7.9, "Nb": 10.5, "C": 12.3}}, "ground_state": {"method": "r²SCAN", "program": "our DFT code", "energy_above_hull_meV_per_atom": 1, "magnetic_order": "none"}, "run_times": {"this_property": ["Our DFT code, r²SCAN single point with Bader charges (8 atoms, 1,024 k-points): 17 s on 4 vCPUs (AMD EPYC)."]}}